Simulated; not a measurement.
{"formula": "BiVO4", "space_group": "I4_1/amd", "property": "point defect", "of": {"defect": "interstitial Bi"}, "method": {"name": "HSE06 supercell at one k-point, with the atoms held where r²SCAN left them after a search in PBEsol, and corrected for its size", "program": "VASP 6.6.1, with our DFT code for the band gap and the permittivities, and pydefect 0.10.1 for the correction", "known_error": "This sort of defect wasn't checked systematically, but donors' levels deeper than 0.1 eV were 0.3 eV from measured ones on average, and anion vacancies' 0.5 eV."}, "notes": ["Charges from +3 to +1 were calculated, in a supercell of 48 atoms whose images lie 9.7 Å apart. There, at one mean-value k-point, away from Γ, VASP relaxed twelve defect structures with PBEsol, and then, with r²SCAN, the best at each charge that the defect held. A relaxation stops, often at its first step in the second functional, once it is predicted to gain under 4 meV more in the first or 8 meV in the second, and that gain is counted. One that runs out of steps may have up to 50 meV left. The size correction (after Kumagai and Oba) uses a static permittivity of 49 to 52 by axis.", "Each charge's spin was chosen at a k-point that splits degenerate levels, and in PBEsol unless another came close there, so a higher one may be the true one. Only its likeliest places were calculated, so a lower one may have been missed. Only the nearest neighbours are listed, so longer bonds may be left out.", "In such a compound of Bi and V, HSE06's gap may be too wide as well as too narrow, and the levels' depths err with it.", "The remaining notes are on the crystal's structure and ground state.", "With spin–orbit coupling a gap in r²SCAN is usually too narrow, so it needn't be nearer the real one than the gap without."], "caution": "Some of these results are doubtful; see the notes after them.", "structure": {"origin_choice": 2, "cell": {"a": 7.303, "c": 6.441}, "sites": [["Bi", "4a", 0, 0.75, 0.125], ["V", "4b", 0, 0.25, 0.375], ["O", "16h", 0, 0.0689, 0.2059]], "relaxed_in": "r²SCAN", "starting_structure": "a measured one from the Crystallography Open Database"}, "values": {"host_band_gap_eV": 3.74, "stable_charges": null, "transition_levels": [{"charges": "+3/+2", "above_valence_band_eV": 2.81, "below_conduction_band_eV": 0.93}, {"charges": "+2/+1", "above_valence_band_eV": null, "below_conduction_band_eV": null}, {"charges": "+1/0", "above_valence_band_eV": null, "below_conduction_band_eV": null}]}, "ground_state": {"method": "r²SCAN", "program": "our DFT code", "energy_above_hull_meV_per_atom": 0, "magnetic_order": "none"}, "notes_on_the_results": {"notes": ["VASP then ran HSE06 on three of the defect's structures and on the perfect cell, with the atoms held. Those are the states that were stable in r²SCAN or might become so, and the hybrid hasn't tested any other charge. The valence-band top is the perfect cell's highest level, moved by r²SCAN's step from its k-point to the true top, and the gap of 3.7 eV is HSE06's by our DFT code. These values leave out spin–orbit coupling, which narrows the ground state's gap by 0.20 eV.", "As the Fermi level rises through the gap, the defect's charge seems to go from +3 to +2, then +1, then 0. (+3/+2) lies 2.81 eV above the valence-band top and 0.93 eV below the conduction-band bottom. (+2/+1) isn't settled: at a charge of +1, a further electron may well be held like the one before it, but this method can't show by how much. (+1/0) isn't settled: at a charge of +1, a further electron may well be held like the one before it, but this method can't show by how much. It isn't known whether the defect can turn negative.", "Counting from the valence-band top, the study from r²SCAN's energies, in the same gap, has (+3/+2) at 3.09 eV; (+2/+1) unsettled at 3.53 eV; (+1/0) not settled. That study's energy at a charge of +2 isn't plain r²SCAN's, whose self-interaction tends to spread a carrier. The trapped electron's energy is taken from its orbital, as calculated in the same structure without that carrier.", "At a charge of +3, it has 6 O at 2.29 to 2.40 Å. At a charge of +2, with one unpaired electron and 88% of the atoms' spin on one V, it has 6 O at 2.19 to 2.46 Å.", "At a charge of +2, HSE06 leaves a force of 0.8 eV/Å, net of any in the perfect cell, on an atom, so that state might gain up to some tenths of an eV by relaxing. With self-interaction taken out, the study in r²SCAN traps an electron 0.65 eV from the conduction-band bottom, at a charge of +2. Methods can differ by half an eV or more on such a carrier, even on one structure.", "At a charge of +1 at least one starting structure didn't settle, or rearranged the whole cell, and is left out. The search stops at a charge of +3, though the defect has more electrons to lose. So a level may be missing where the Fermi level is low.", "These further numbers aren't settled. By HSE06's own states, at +3, +2 and +1, (+2/+1) lies 0.39 eV inside the conduction band.", "Another form of this crystal is 1 meV per atom lower, so this one may be unstable to a distortion that this supercell can't hold.", "The remaining notes are on the crystal's structure and ground state.", "Without spin–orbit coupling, a wide gap in r²SCAN of an oxide of Bi is typically within about 10% of the measured edge of absorption."]}, "run_times": {"this_property": ["Our DFT code, r²SCAN single point (12 atoms, 4×4×4 k-mesh): 8 s on 4 vCPUs (AMD EPYC).", "Our DFT code, HSE06 single point with band energies (12 atoms, 4×4×4 k-mesh, bands at 3 k-points): 38 s on 16 vCPUs (AMD EPYC).", "Our DFT code, r²SCAN single point with band energies (12 atoms, 5×5×5 k-mesh, bands at 4 k-points): 7 s on 4 vCPUs (AMD EPYC).", "Our DFT code, r²SCAN DFPT Γ-point phonons, permittivity and Born charges with their ground state (12 atoms, 5×5×5 k-mesh, further k-points of its own for the field's response): 34 s on 16 vCPUs (AMD EPYC).", "pydefect, finite-size charge corrections, 24 runs: 2 to 4 s each on 4 vCPUs, summing to 54 s.", "Its runs, timed or not, include those on the perfect crystal, and the semilocal search for the defect's structures."]}}